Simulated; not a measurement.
{"defect": "a vacancy of O", "place": "4.1 Å into the amorphous HfO₂ from interface 1, amorphous HfO₂ under amorphous Al₂O₃", "stack": "amorphous HfO₂ on amorphous Al₂O₃", "series": ["the O vacancy in a stack of amorphous HfO₂ on amorphous Al₂O₃, by its depth at interface 1, amorphous HfO₂ under amorphous Al₂O₃"], "model": "The clean cell has 250 atoms and is 11.0 × 11.0 Å in the plane. It repeats 12 Å of amorphous HfO₂ and 11 Å of amorphous Al₂O₃, with no vacuum. The periodic stack has 12 Å of amorphous HfO₂ and 11 Å of amorphous Al₂O₃, with two abrupt interfaces and no hydrogen. Both glasses were melted and quenched together, with walls to keep their cations from mixing, on the learned potential NEP89, and then annealed on the learned potential PET-MAD, while a restraint kept the layers from polarising along the normal. This one was chosen from 8 that r²SCAN relaxed, by their energies, gaps, built-in fields and odd coordinations. r²SCAN aged it by keeping whichever of 210 local disturbances lowered it, and relaxed its atoms and its period at a fixed area. It is one model of many possible local structures.", "method": "Plane-wave PAW DFT in our DFT code, with waves that fade out about a cutoff of 510 eV and end at 561, the one k-point (¼, ¼, ¼) and 0.01 eV of Gaussian smearing. The meta-GGA r²SCAN and the screened hybrid HSE06 each relaxed all the atoms, at a fixed lattice. The learned potential PET-MAD, which knows no charge, relaxed 36 starts near this site and proposed 6 forms. Rough neutral single points, and then the relaxed states' orbitals, suggested which charges could be stable with the Fermi level between about -0.2 and 5.6 eV on HSE06's scale below. No charge past ±4 was tried, nor past ±2 in a cell that differs from the clean one only by an O atom or an added H. r²SCAN relaxed the likeliest forms, and some that were built by rule, with the charge +2, +1, 0, −1 or −2. In each charge that it held, it also relaxed any new form among the lowest two that another learned potential found from those forms and 32 or more distortions. That search had two rounds, whose starts and forms are counted together, repeats included. The second had more and other distortions, and handed up to twice as many forms to r²SCAN. HSE06 relaxed the lowest of them and further starts, with the charge +2, +1, 0, −1 or −2. Each charge's lowest state was then solved again, in every functional, with a free spin and a search for lower electronic states. A charge counts only if it stays at the defect. Its periodic images are removed by this study's own solution of Komsa and Pasquarello's model, with a Gaussian charge and a fitted dipole between layers of calculated permittivity, lined up at the far atoms. As a check, HSE06 relaxed each state again in a cell of twice the area, without that search. A layer's band edges are calculated apart, in the same functional on a k-mesh, and lined up by the potential at its inner atoms. They are the bulk material's, and lack a thin layer's confinement, though a monolayer's are those of the lone sheet. A crystal's have r²SCAN's shift from spin–orbit coupling, which nothing else has, and a glass's lie in the tails of its bands. No energy has vibrations or temperature.", "known_errors": "Against 10 measured levels of dangling bonds at Si and SiC under SiO₂, HSE06 was 0.58 eV off on average (28% of the gap). That failed our check, as it did no better between like cases than predicting no change. On Si its +1/0 levels were on average 0.31 eV too low (28%), and its 0/−1 levels 0.13 eV too high (12%). On SiC those of a C adatom over a second-layer C, which may not be the measured centre, were 2.01 eV too high (62%). Against 46 measured levels of main-group defects in bulk crystals, placed in the middle of such stacks' channels, HSE06 gave a value for 43, and was 0.13 eV off on average (7% of the gap). That missed our marks, but beat predicting no change between like cases. Against 24 measured levels of transition metals placed likewise, HSE06 was 0.18 eV off on average (13% of the gap). That passed our check. Against 9 measured levels in insulators, which are less surely assigned, HSE06 gave a value for 7, and was 0.54 eV off on average (8% of the insulator's calculated gap), mostly too low. That missed our marks, but beat predicting no change between like cases. Against 36 measured valence offsets at insulators, HSE06 was 0.73 eV off on average (36% of their size), mostly too low. That missed our marks, but beat predicting no change between like cases. HSE06's isotropic hyperfine couplings were a median of 22% from 9 measured ones. That missed our marks, but beat predicting no change between like cases. This stack's HSE06 barrier for electrons from amorphous HfO₂ into amorphous Al₂O₃, as a mean over its interfaces, is 0.35 eV (126%) under the difference of their measured barriers on Si, and has the opposite sign, so which side's band edge is the higher is probably wrong here. A 4×4 k-mesh moved r²SCAN's formation energies of seven defects by up to 0.03 eV (about 1%) in a stack on Si that is 12 Å wide, and a Si vacancy's by 0.18 eV (about 5%) in one of 11 Å. The search for forms had one round unless the method says two, and it can miss a lower one, above all in a glass. After one round, a harder search put some charge over 0.1 eV lower in r²SCAN in 18 of 70 random defects, by 0.55 eV on average (19% of those formation energies) and up to 1.3. After two, a third round did so in 8 of 50 others, by 0.47 eV on average (23% of those formation energies) and up to 1.0. A state with fewer than two unpaired electrons had our DFT code's light search for lower electronic states, and its standard one lowered none of 180 such states. In 139 defects, VASP's r²SCAN levels on the same structures differed by 0.02 eV on average (0.8% of the first layer's HSE06 gap).", "notes": ["In HSE06's charge +2 the atoms that have moved or rebonded reach nearly or right across the cell, so that form may need its own periodic images. A cell of twice the area gave no check of it.", "No vacancy was annealed. An ionic glass can close up around an ionised one, so charge +2 may reach lower forms, which would raise its levels. In two bulk cells of amorphous IGZO, anneals gained 0.5 to 0.9 eV, though much of that may have been the glass's own ageing.", "A level within about 1 eV of an edge of amorphous HfO₂ may be that of a carrier which the glass traps by itself, beside the defect.", "In HSE06 the conduction band of amorphous Al₂O₃ reaches into the gap of amorphous HfO₂, to 5.27 eV, so a level or a Fermi level over that lies in that band.", "In the cell of twice the area, the stack rearranged far from the defect in charge +1, so that gives no check."], "conventions": "Edges, levels and orbitals count from each functional's own valence edge of amorphous HfO₂, where that layer comes nearest to the defect. A formation energy has the Fermi level there, and exchanges atoms with O₂ molecules. Atoms keep their numbers in the clean stack. The near atoms' places count from the defect's centre, with z across the layers. Each is at its periodic image nearest that, so a bond may cross the cell's edge. An IAO charge is an atom's charge in our DFT code's intrinsic atomic orbitals. A distortion includes any shift of whole layers against each other, which so small a cell can exaggerate.", "the_site_in_the_clean_stack_in_HSE06": {"atoms": [{"atom": "O104", "bonds_angstrom": ["Hf 2.088", "Hf 2.091", "Hf 2.128"], "bond_angles_degrees": [111.3, 113.7, 134.8], "iao_charge": -0.78}], "distances_between_its_neighbours_angstrom": [3.48, 3.53, 3.86]}, "band_edges_eV": {"HSE06": {"amorphous HfO₂": {"valence": 0.0, "conduction": 5.55}, "amorphous Al₂O₃": {"valence": -0.17, "conduction": 5.27}}, "HISS": {"amorphous HfO₂": {"valence": 0.0, "conduction": 6.36}, "amorphous Al₂O₃": {"valence": -0.24, "conduction": 6.27}}, "TASK": {"amorphous HfO₂": {"valence": 0.0, "conduction": 5.32}, "amorphous Al₂O₃": {"valence": -0.12, "conduction": 6.0}}, "r²SCAN": {"amorphous HfO₂": {"valence": 0.0, "conduction": 4.44}, "amorphous Al₂O₃": {"valence": -0.11, "conduction": 4.26}}}, "lowest held charges as the Fermi level rises through the gap of amorphous HfO₂": {"HSE06": ["+2", "+1", "0", "−1", "−2"], "HISS": ["+2", "+1", "0", "−1", "−2"], "TASK": ["+2", "+1", "0", "−1", "−2"], "r²SCAN": ["+2", "+1", "0", "−1", "−2"]}, "charge_transition_levels": [{"charges": "+2/+1", "eV": {"HSE06": 3.34, "HISS": 3.89, "TASK": 2.76, "r²SCAN": 2.53}, "against amorphous HfO₂": {"in the gap": ["HSE06", "HISS", "TASK", "r²SCAN"]}, "in_HSE06": {"both_charges_can_be_the_lowest": true, "note": "The two charges differ in their bonds, so the distortion and any relaxation energy include that rebonding, which may have a barrier.", "from the edges of amorphous HfO₂, eV": {"over_valence": 3.34, "under_conduction": 2.22}, "from the edges of amorphous Al₂O₃, eV": {"over_valence": 3.51, "under_conduction": 1.93}, "at the fixed atoms of charge +2": {"vertical_level_eV": 4.57, "relaxation_energy_eV": 1.23}, "at the fixed atoms of charge +1": {"vertical_level_eV": 1.75, "relaxation_energy_eV": 1.58}}}, {"charges": "+1/0", "eV": {"HSE06": 3.51, "HISS": 4.09, "TASK": 3.18, "r²SCAN": 2.79}, "against amorphous HfO₂": {"in the gap": ["HSE06", "HISS", "TASK", "r²SCAN"]}, "in_HSE06": {"both_charges_can_be_the_lowest": true, "from the edges of amorphous HfO₂, eV": {"over_valence": 3.51, "under_conduction": 2.04}, "from the edges of amorphous Al₂O₃, eV": {"over_valence": 3.68, "under_conduction": 1.75}, "at the fixed atoms of charge +1": {"vertical_level_eV": 4.52, "relaxation_energy_eV": 1.01}, "at the fixed atoms of charge 0": {"vertical_level_eV": 2.46, "relaxation_energy_eV": 1.05}}}, {"charges": "0/−1", "eV": {"HSE06": 4.95, "HISS": 5.61, "TASK": 4.48, "r²SCAN": 4.11}, "against amorphous HfO₂": {"in the gap": ["HSE06", "HISS", "TASK", "r²SCAN"]}, "in_HSE06": {"both_charges_can_be_the_lowest": true, "mass_weighted_distortion_angstrom_root_u": 3.7, "from the edges of amorphous HfO₂, eV": {"over_valence": 4.95, "under_conduction": 0.6}, "from the edges of amorphous Al₂O₃, eV": {"over_valence": 5.12, "under_conduction": 0.32}, "at the fixed atoms of charge 0": {"vertical_level_eV": 5.65}, "at the fixed atoms of charge −1": {"vertical_level_eV": 4.0, "relaxation_energy_eV": 0.95}, "eV in a cell of twice the area": 4.97}}, {"charges": "−1/−2", "eV": {"HSE06": 5.09, "HISS": 5.78, "TASK": 4.64, "r²SCAN": 4.31}, "against amorphous HfO₂": {"in the gap": ["HSE06", "HISS", "TASK", "r²SCAN"]}, "in_HSE06": {"both_charges_can_be_the_lowest": true, "mass_weighted_distortion_angstrom_root_u": 5.7, "note": "The two charges differ in their bonds, so the distortion and any relaxation energy include that rebonding, which may have a barrier.", "from the edges of amorphous HfO₂, eV": {"over_valence": 5.09, "under_conduction": 0.46}, "from the edges of amorphous Al₂O₃, eV": {"over_valence": 5.26, "under_conduction": 0.18}, "at the fixed atoms of charge −2": {"vertical_level_eV": 4.11, "relaxation_energy_eV": 0.98}, "eV in a cell of twice the area": 5.12}}], "U = E(q+1) + E(q−1) − 2E(q), in eV, by q": {"+1": {"HSE06": 0.18, "HISS": 0.2, "TASK": 0.43, "r²SCAN": 0.26}, "0": {"HSE06": 1.44, "HISS": 1.52, "TASK": 1.3, "r²SCAN": 1.33}, "−1": {"HSE06": 0.14, "HISS": 0.17, "TASK": 0.16, "r²SCAN": 0.2}}, "charge_states": [{"charge": "+2", "formation_energy_eV": {"HSE06": -0.03, "HISS": -0.75, "r²SCAN": 1.79}, "in_HSE06": {"net_spin_moment_mu_B": 0, "atoms": [{"atom": "Hf12", "bonds_angstrom": {"O64": 2.016, "O53": 2.024, "O210": 2.08, "O48": 2.091, "O117": 2.168, "O93": 2.171}, "iao_charge": 1.53, "iao_charge_in_the_clean_stack": 1.56}, {"atom": "Hf40", "bonds_angstrom": {"O179": 1.965, "O90": 2.06, "O47": 2.068, "O89": 2.116, "O50": 2.195, "O226": 2.412}, "iao_charge": 1.57, "iao_charge_in_the_clean_stack": 1.58}, {"atom": "Hf26", "bonds_angstrom": {"O111": 1.943, "O249": 1.991, "O246": 2.006, "O56": 2.054, "O54": 2.111}, "iao_charge": 1.53, "iao_charge_in_the_clean_stack": 1.54}, {"atom": "Hf7", "bonds_angstrom": {"O102": 2.009, "O84": 2.037, "O249": 2.039, "O109": 2.085, "O207": 2.165, "O193": 2.19}, "iao_charge": 1.51, "iao_charge_in_the_clean_stack": 1.53}, {"atom": "O114", "bonds_angstrom": {"Hf21": 2.159, "Hf1": 2.161, "Hf4": 2.217}, "bond_angles_degrees": [102.2, 121.1, 122.1], "iao_charge": -0.83, "iao_charge_in_the_clean_stack": -0.82}, {"atom": "O54", "bonds_angstrom": {"Hf9": 2.037, "Hf26": 2.111, "Hf4": 2.211}, "bond_angles_degrees": [99.3, 102.8, 124.1], "iao_charge": -0.8, "iao_charge_in_the_clean_stack": -0.81}], "distances_across_the_defect_angstrom": {"Hf40–Hf26": 4.15, "Hf12–Hf40": 4.62, "Hf12–Hf26": 4.69}, "new_bonds_angstrom": {"Hf8–O90": 2.43, "Hf12–O117": 2.17, "Hf22–O103": 2.5}, "broken_bonds_angstrom": {"Hf7–O114": 2.92, "Hf12–O54": 3.26}, "largest_move_of_a_host_atom_angstrom": {"within 5 Å": 0.81, "beyond": 0.41}, "localised_orbitals": [{"eV": 4.39, "spin": "both", "filling": 0.0, "share_on_the_near_atoms": 0.83, "largest_shares": {"Hf40": 0.24, "Hf12": 0.12, "O50": 0.07, "Hf26": 0.06}}], "included_correction_for_periodic_images_eV": 0.2, "near_atoms_angstrom": {"Hf40": [-1.2, -1.93, -0.12], "O54": [2.15, 1.28, -0.52], "Hf26": [1.12, 0.74, -2.29], "O47": [-2.64, -0.5, -0.46], "O50": [-1.37, -1.38, 2.0], "O111": [-0.45, -0.28, -2.79], "Hf12": [0.5, 1.64, 2.27], "O48": [1.85, 0.04, 2.23], "O93": [-1.65, 1.65, 1.96], "O56": [2.06, -1.07, -2.09], "O246": [0.38, 2.54, -1.8], "O53": [0.15, 3.02, 0.84], "O226": [0.41, -2.81, 1.45], "O90": [0.19, -3.0, -1.2], "Hf23": [-3.11, 1.23, 0.57], "O59": [-2.34, 2.31, -0.96], "O210": [-0.21, 0.24, 3.64], "O89": [-2.35, -2.71, -1.71], "Hf4": [1.85, 3.47, -0.59], "O179": [-2.12, -3.51, 0.6], "O64": [2.27, 2.52, 2.65], "Hf9": [4.16, 1.11, -0.27], "O249": [2.7, 1.0, -3.48], "O117": [-0.06, 3.41, 3.39], "O114": [2.71, 3.89, -2.59], "Hf7": [3.88, 2.18, -4.65], "Hf1": [1.58, 4.88, -4.14], "O207": [4.89, 0.27, -4.75], "O84": [5.26, 2.84, -3.3], "O193": [2.75, 1.12, -6.2], "Hf21": [4.66, 4.79, -2.79], "O102": [3.45, 4.07, -5.19], "O109": [5.01, 2.31, -6.39]}}}, {"charge": "+1", "formation_energy_eV": {"HSE06": 3.31, "HISS": 3.14, "r²SCAN": 4.31}, "in_HSE06": {"net_spin_moment_mu_B": 1, "atoms": [{"atom": "Hf12", "bonds_angstrom": {"O53": 2.031, "O64": 2.049, "O210": 2.122, "O48": 2.151, "O93": 2.208, "O54": 2.395}, "iao_charge": 1.41, "iao_charge_in_the_clean_stack": 1.56}, {"atom": "Hf40", "bonds_angstrom": {"O179": 2.012, "O90": 2.03, "O47": 2.063, "O89": 2.171, "O50": 2.274, "O226": 2.461}, "iao_charge": 1.43, "iao_charge_in_the_clean_stack": 1.58}, {"atom": "Hf26", "bonds_angstrom": {"O111": 1.921, "O246": 2.02, "O56": 2.03, "O249": 2.046, "O54": 2.201}, "iao_charge": 1.44, "iao_charge_in_the_clean_stack": 1.54}], "distances_across_the_defect_angstrom": {"Hf12–Hf26": 3.8, "Hf40–Hf26": 3.82, "Hf12–Hf40": 4.06}, "largest_move_of_a_host_atom_angstrom": {"within 5 Å": 0.23, "beyond": 0.1}, "hirshfeld_spins": {"Hf12": 0.27, "Hf40": 0.26, "Hf26": 0.17}, "hyperfine_couplings_MHz": [{"atom": "Hf12", "isotope": "Hf-177", "isotropic": 149.1, "principal_values": [137.4, 140.5, 169.5]}, {"atom": "Hf40", "isotope": "Hf-177", "isotropic": 127.1, "principal_values": [113.6, 115.1, 152.6]}, {"atom": "Hf26", "isotope": "Hf-177", "isotropic": 71.6, "principal_values": [65.7, 66.5, 82.6]}, {"atom": "O54", "isotope": "O-17", "isotropic": -21.2, "principal_values": [-29.2, -17.3, -17.1]}], "localised_orbitals": [{"eV": 2.22, "spin": "up", "filling": 1.0, "share_on_the_near_atoms": 0.89, "largest_shares": {"Hf12": 0.23, "Hf40": 0.22, "Hf26": 0.12, "O54": 0.07}}, {"eV": 4.24, "spin": "down", "filling": 0.0, "share_on_the_near_atoms": 0.86, "largest_shares": {"Hf12": 0.22, "Hf40": 0.19, "Hf26": 0.13, "O54": 0.06}}, {"eV": 5.31, "spin": "up", "filling": 0.0, "share_on_the_near_atoms": 0.59, "largest_shares": {"Hf12": 0.21, "Hf2": 0.09, "Hf40": 0.07, "Hf26": 0.07}}], "included_correction_for_periodic_images_eV": 0.05, "near_atoms_angstrom": {"Hf40": [-1.18, -1.82, -0.16], "Hf12": [0.61, 1.32, 1.7], "Hf26": [1.04, 0.66, -2.02], "O54": [2.08, 1.34, -0.19], "O47": [-2.71, -0.48, -0.51], "O50": [-1.43, -1.38, 2.06], "O111": [-0.46, -0.17, -2.86], "O93": [-1.56, 1.64, 1.89], "O48": [2.07, -0.2, 2.17], "O56": [2.07, -1.09, -1.97], "O90": [0.12, -2.81, -1.36], "O246": [0.44, 2.58, -1.76], "O226": [0.41, -2.8, 1.45], "O53": [0.17, 3.09, 0.82], "Hf23": [-3.07, 1.25, 0.55], "O210": [-0.07, 0.27, 3.42], "O59": [-2.32, 2.32, -1.0], "O89": [-2.38, -2.67, -1.76], "O179": [-2.2, -3.39, 0.58], "O64": [2.19, 2.28, 2.59], "O249": [2.63, 1.04, -3.25]}}}, {"charge": "0", "formation_energy_eV": {"HSE06": 6.82, "HISS": 7.23, "r²SCAN": 7.1}, "in_HSE06": {"net_spin_moment_mu_B": 0, "atoms": [{"atom": "Hf12", "bonds_angstrom": {"O53": 2.039, "O64": 2.123, "O210": 2.154, "O48": 2.187, "O93": 2.2, "O54": 2.347}, "iao_charge": 1.3, "iao_charge_in_the_clean_stack": 1.56}, {"atom": "Hf40", "bonds_angstrom": {"O90": 2.042, "O179": 2.063, "O47": 2.069, "O89": 2.213, "O50": 2.308, "O226": 2.508}, "iao_charge": 1.36, "iao_charge_in_the_clean_stack": 1.58}, {"atom": "Hf26", "bonds_angstrom": {"O111": 1.927, "O246": 2.029, "O56": 2.036, "O54": 2.213, "O249": 2.22}, "iao_charge": 1.29, "iao_charge_in_the_clean_stack": 1.54}], "distances_across_the_defect_angstrom": {"Hf12–Hf26": 3.5, "Hf40–Hf26": 3.52, "Hf12–Hf40": 3.89}, "largest_move_of_a_host_atom_angstrom": {"within 5 Å": 0.07, "beyond": 0.03}, "localised_orbitals": [{"eV": 2.84, "spin": "both", "filling": 1.0, "share_on_the_near_atoms": 0.89, "largest_shares": {"Hf12": 0.23, "Hf26": 0.21, "Hf40": 0.21, "O54": 0.04}}, {"eV": 5.51, "spin": "both", "filling": 0.0, "share_on_the_near_atoms": 0.55, "largest_shares": {"Hf12": 0.19, "Hf2": 0.08, "Hf40": 0.06, "Hf26": 0.06}}, {"eV": 5.69, "spin": "both", "filling": 0.0, "share_on_the_near_atoms": 0.45, "largest_shares": {"Hf40": 0.09, "Hf23": 0.07, "Hf26": 0.07, "Hf12": 0.07}}], "included_correction_for_periodic_images_eV": 0.0, "near_atoms_angstrom": {"Hf40": [-1.14, -1.74, -0.18], "Hf12": [0.59, 1.25, 1.6], "Hf26": [0.94, 0.58, -1.82], "O54": [2.15, 1.38, -0.14], "O47": [-2.76, -0.5, -0.53], "O50": [-1.46, -1.39, 2.07], "O111": [-0.49, -0.19, -2.85], "O93": [-1.56, 1.64, 1.91], "O48": [2.09, -0.23, 2.19], "O56": [2.06, -1.11, -1.98], "O246": [0.48, 2.56, -1.76], "O90": [0.12, -2.83, -1.37], "O226": [0.42, -2.81, 1.46], "O53": [0.17, 3.09, 0.82], "Hf23": [-3.01, 1.23, 0.52], "O210": [-0.07, 0.26, 3.4], "O59": [-2.29, 2.34, -1.02], "O89": [-2.36, -2.65, -1.79], "O179": [-2.18, -3.36, 0.56], "O64": [2.18, 2.26, 2.57], "O249": [2.7, 1.06, -3.09]}}, "change of HSE06's formation energy in a cell of twice the area, eV": -0.01, "higher_forms_without_the_electronic_search": {"HSE06": [{"eV_higher": 0.09, "net_spin_moment_mu_B": 0, "new_bonds_angstrom": {"Hf12–O50": 2.14, "Hf40–O111": 2.35}, "broken_bonds_angstrom": {"Hf15–O50": 2.97, "Hf17–O50": 3.15, "Hf40–O226": 3.28}}], "r²SCAN": [{"eV_higher": 0.08, "net_spin_moment_mu_B": 0, "new_bonds_angstrom": {"Hf12–O50": 2.14, "Hf40–O111": 2.33}, "broken_bonds_angstrom": {"Hf15–O50": 2.97, "Hf17–O50": 3.13, "Hf40–O226": 3.27}}]}}, {"charge": "−1", "formation_energy_eV": {"HSE06": 11.77, "HISS": 12.84, "r²SCAN": 11.22}, "in_HSE06": {"net_spin_moment_mu_B": 1, "atoms": [{"atom": "Hf12", "bonds_angstrom": {"O53": 2.121, "O48": 2.176, "O64": 2.192, "O93": 2.24, "O210": 2.244, "O54": 2.302}, "iao_charge": 1.15, "iao_charge_in_the_clean_stack": 1.56}, {"atom": "Hf40", "bonds_angstrom": {"O90": 2.049, "O179": 2.089, "O47": 2.093, "O89": 2.321, "O50": 2.324, "O226": 2.365}, "iao_charge": 1.33, "iao_charge_in_the_clean_stack": 1.58}, {"atom": "Hf26", "bonds_angstrom": {"O111": 1.926, "O246": 2.023, "O56": 2.047, "O54": 2.221, "O249": 2.266}, "iao_charge": 1.25, "iao_charge_in_the_clean_stack": 1.54}], "distances_across_the_defect_angstrom": {"Hf12–Hf26": 3.39, "Hf40–Hf26": 3.5, "Hf12–Hf40": 3.69}, "largest_move_of_a_host_atom_angstrom": {"within 5 Å": 0.16, "beyond": 0.06}, "hirshfeld_spins": {"Hf12": 0.36, "Hf2": 0.23, "Hf40": 0.08, "Hf26": 0.07}, "hyperfine_couplings_MHz": [{"atom": "Hf26", "isotope": "Hf-177", "isotropic": 69.5, "principal_values": [65.8, 68.0, 74.7]}, {"atom": "Hf2", "isotope": "Hf-177", "isotropic": 42.2, "principal_values": [32.2, 39.4, 55.0]}, {"atom": "Hf40", "isotope": "Hf-177", "isotropic": -45.9, "principal_values": [-49.1, -47.7, -41.1]}, {"atom": "Hf12", "isotope": "Hf-177", "isotropic": 2.3, "principal_values": [-16.2, 1.1, 22.0]}], "localised_orbitals": [{"eV": 2.78, "spin": "up", "filling": 1.0, "share_on_the_near_atoms": 0.9, "largest_shares": {"Hf12": 0.24, "Hf40": 0.21, "Hf26": 0.19, "O50": 0.04}}, {"eV": 3.08, "spin": "down", "filling": 1.0, "share_on_the_near_atoms": 0.9, "largest_shares": {"Hf40": 0.23, "Hf26": 0.22, "Hf12": 0.22, "O54": 0.04}}, {"eV": 4.34, "spin": "up", "filling": 1.0, "share_on_the_near_atoms": 0.84, "largest_shares": {"Hf12": 0.3, "Hf2": 0.16, "Hf26": 0.09, "Hf40": 0.07}}, {"eV": 5.77, "spin": "down", "filling": 0.0, "share_on_the_near_atoms": 0.5, "largest_shares": {"Hf12": 0.1, "Hf40": 0.08, "Hf23": 0.06, "Hf2": 0.05}}, {"eV": 5.78, "spin": "up", "filling": 0.0, "share_on_the_near_atoms": 0.51, "largest_shares": {"Hf23": 0.1, "Hf40": 0.1, "Hf26": 0.07, "Hf12": 0.07}}, {"eV": 5.83, "spin": "down", "filling": 0.0, "share_on_the_near_atoms": 0.63, "largest_shares": {"Hf40": 0.16, "Hf12": 0.11, "Hf26": 0.09, "Hf2": 0.06}}], "included_correction_for_periodic_images_eV": 0.04, "near_atoms_angstrom": {"Hf12": [0.61, 1.15, 1.51], "Hf40": [-1.06, -1.73, -0.09], "Hf26": [0.91, 0.58, -1.82], "O54": [2.17, 1.37, -0.16], "O47": [-2.73, -0.52, -0.49], "O93": [-1.55, 1.61, 1.89], "O111": [-0.5, -0.18, -2.88], "O50": [-1.5, -1.41, 2.17], "O56": [2.05, -1.11, -2.0], "O48": [2.14, -0.22, 2.23], "O90": [0.13, -2.82, -1.34], "O53": [0.14, 3.07, 0.75], "O246": [0.5, 2.56, -1.8], "O226": [0.36, -2.85, 1.43], "Hf23": [-3.01, 1.22, 0.52], "O59": [-2.29, 2.34, -1.02], "O210": [-0.08, 0.3, 3.47], "O89": [-2.35, -2.66, -1.79], "O64": [2.19, 2.26, 2.54], "O179": [-2.2, -3.34, 0.59], "O249": [2.73, 1.07, -3.09]}}, "change of HSE06's formation energy in a cell of twice the area, eV": 0.01}, {"charge": "−2", "formation_energy_eV": {"HSE06": 16.86, "HISS": 18.62, "r²SCAN": 15.53}, "in_HSE06": {"net_spin_moment_mu_B": 0, "atoms": [{"atom": "Hf12", "bonds_angstrom": {"O53": 2.16, "O48": 2.17, "O64": 2.237, "O210": 2.268, "O93": 2.269, "O54": 2.284, "Hf40": 3.31}, "iao_charge": 1.11, "iao_charge_in_the_clean_stack": 1.56}, {"atom": "Hf40", "bonds_angstrom": {"O90": 2.102, "O47": 2.151, "O179": 2.235, "O50": 2.251, "O226": 2.263, "Hf12": 3.31, "Hf26": 3.394}, "iao_charge": 1.13, "iao_charge_in_the_clean_stack": 1.58}, {"atom": "Hf26", "bonds_angstrom": {"O111": 1.918, "O246": 2.017, "O56": 2.045, "O54": 2.247, "O249": 2.298, "Hf40": 3.394}, "iao_charge": 1.24, "iao_charge_in_the_clean_stack": 1.54}, {"atom": "O89", "bonds_angstrom": {"Hf28": 2.024, "Hf36": 2.033, "Hf31": 2.191}, "bond_angles_degrees": [99.9, 102.1, 147.5], "iao_charge": -0.74, "iao_charge_in_the_clean_stack": -0.76}], "distances_across_the_defect_angstrom": {"Hf12–Hf40": 3.31, "Hf12–Hf26": 3.37, "Hf40–Hf26": 3.39}, "broken_bonds_angstrom": {"Hf40–O89": 2.87}, "largest_move_of_a_host_atom_angstrom": {"within 5 Å": 0.47, "beyond": 0.09}, "localised_orbitals": [{"eV": 3.03, "spin": "both", "filling": 1.0, "share_on_the_near_atoms": 0.9, "largest_shares": {"Hf40": 0.25, "Hf12": 0.24, "Hf26": 0.19}}, {"eV": 4.44, "spin": "both", "filling": 1.0, "share_on_the_near_atoms": 0.87, "largest_shares": {"Hf40": 0.22, "Hf12": 0.2, "Hf2": 0.16, "Hf26": 0.09}}, {"eV": 5.85, "spin": "both", "filling": 0.0, "share_on_the_near_atoms": 0.5, "largest_shares": {"Hf40": 0.13, "Hf23": 0.08, "Hf12": 0.07, "Hf26": 0.06}}], "included_correction_for_periodic_images_eV": 0.19, "near_atoms_angstrom": {"Hf40": [-0.85, -1.55, 0.14], "Hf12": [0.62, 1.1, 1.48], "Hf26": [0.87, 0.6, -1.85], "O54": [2.17, 1.36, -0.18], "O47": [-2.67, -0.55, -0.45], "O93": [-1.56, 1.58, 1.87], "O111": [-0.52, -0.1, -2.97], "O90": [0.11, -2.76, -1.28], "O56": [2.02, -1.08, -2.05], "O50": [-1.56, -1.43, 2.27], "O53": [0.12, 3.05, 0.71], "O48": [2.15, -0.21, 2.29], "O246": [0.51, 2.58, -1.83], "O226": [0.35, -2.89, 1.5], "Hf23": [-3.02, 1.19, 0.5], "O59": [-2.3, 2.35, -1.01], "O210": [-0.1, 0.34, 3.49], "O179": [-2.18, -3.3, 0.56], "O64": [2.22, 2.26, 2.52], "O89": [-2.45, -2.73, -1.93], "O249": [2.73, 1.08, -3.11], "Hf36": [-4.08, -1.54, -1.72], "Hf28": [-1.09, -3.56, -3.18], "Hf31": [-3.02, -4.51, -0.78]}}, "change of HSE06's formation energy in a cell of twice the area, eV": 0.04}], "to_add_to_HSE06's_formation_energies_eV": {"with O from amorphous HfO₂ that is in equilibrium with the element Hf": -5.2}, "agreement_of_the_functionals": {"formation_energies_of_one_sign": "4 of 5"}, "run_times": ["r²SCAN relaxation in our DFT code, 14 runs (249 to 250 atoms): 68 to 1,260 s each on 16 vCPUs (AMD EPYC, AMD EPYC 9755, Intel Xeon).", "search of the defect's forms with the learned potential PET-MAD, 2 runs (249 atoms): 224 to 270 s each on 16 vCPUs (AMD EPYC, Intel Xeon).", "r²SCAN single point with a search for lower states in our DFT code, 6 runs (249 to 250 atoms): 233 to 1,090 s each on 16 vCPUs (AMD EPYC, Intel Xeon).", "r²SCAN rough single points on the proposed forms in our DFT code, 2 runs (249 atoms): 130 to 237 s each on 16 vCPUs (AMD EPYC, Intel Xeon).", "r²SCAN relaxation in our DFT code (249 atoms): 16 s on one H100.", "relaxations with a learned potential, and not DFT, 10 runs (249 atoms): 7 to 17 s each on one shared H100.", "HSE06 relaxation in our DFT code, 5 runs (249 to 250 atoms): 497 to 1,418 s each on 16 vCPUs (AMD EPYC, AMD EPYC 9755, Intel Xeon 6975P-C, Intel Xeon Platinum 8488C).", "HSE06 single point with a search for lower states in our DFT code (250 atoms): 50 s on one H200.", "HSE06 relaxation in our DFT code, 2 runs (249 atoms): 439 to 667 s each on 32 vCPUs (AMD EPYC).", "HSE06 single point with a search for lower states in our DFT code, 12 runs (249 atoms): 854 to 5,906 s each on 32 vCPUs (AMD EPYC, Intel Xeon).", "HISS single point with a search for lower states in our DFT code, 5 runs (249 atoms): 939 to 2,455 s each on 32 vCPUs (AMD EPYC, Intel Xeon).", "HISS single point with a search for lower states in our DFT code (250 atoms): 88 s on one H200.", "TASK single point with a search for lower states in our DFT code, 6 runs (249 to 250 atoms): 205 to 2,328 s each on 16 vCPUs (AMD EPYC, Intel Xeon).", "HSE06 relaxation in our DFT code (500 atoms): 27 s on one H200.", "HSE06 relaxation in our DFT code, 5 runs (499 atoms): 47 to 147 s each on one H100."]}